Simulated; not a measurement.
{"formula": "PtAg4Au7", "space_group": "P-1", "property": "plasma frequency and Fermi velocity", "method": {"name": "r²SCAN", "program": "The DFT code and BoltzTraP2 26.3.1", "known_error": "In our tests on 28 metals, its plasma frequencies missed the measured ones by 13% in the median and were mostly too high, most of all in the magnets Fe and FeSn, at 1.7 and 2.6 times the measured."}, "notes": ["BoltzTraP2 interpolated the bands from 4082 irreducible k-points. The sums over the Fermi surface are at 300 K, without spin–orbit coupling. The plasma frequency is Drude's, unscreened. All electrons are taken to have one mean free path λ, which isn't calculated. Correlations that make electrons heavier are left out."], "structure": {"cell": {"a": 5.777, "b": 6.463, "c": 6.492, "alpha": 72.85, "beta": 77.56, "gamma": 63.48}, "sites": [["Pt", "1a", 0, 0, 0], ["Ag", "2i", 0.1669, 0.3326, 0.6657], ["Ag", "2i", 0.4157, 0.8337, 0.6674], ["Au", "1d", 0.5, 0, 0], ["Au", "2i", 0.0849, 0.1644, 0.33], ["Au", "2i", 0.2476, 0.5046, 0.0011], ["Au", "2i", 0.3309, 0.6676, 0.3342]], "relaxed_in": "r²SCAN", "starting_structure": "a calculated one from the Alexandria database"}, "values": {"plasma_frequency_eV": 6.43, "rms_fermi_velocity_1e5_m_per_s": 10.6, "resistivity_times_mean_free_path_1e-16_ohm_m2": 13.2, "lowest_plasma_frequency_eV": 6.07, "highest_plasma_frequency_eV": 6.83, "resistivity_times_mean_free_path_along_best_axis_1e-16_ohm_m2": 11.8, "resistivity_times_mean_free_path_along_worst_axis_1e-16_ohm_m2": 14.5}, "ground_state": {"method": "r²SCAN", "program": "dft", "energy_above_hull_meV_per_atom": 12, "magnetic_order": "none"}, "notes_on_the_results": {"notes": ["The plasma frequency is 6.83 eV at 20° from the normal to the ab plane, 6.36 at 16° from b and 6.07 at 25° from the normal to the bc plane, with a root mean square of 6.43. On their own k-mesh, these sums have 0.24 states per eV and atom at the Fermi level.", "The resistivity times λ is 11.8 × 10⁻¹⁶ Ω m² at 17° from the normal to the ab plane, 13.5 at 12° from b and 14.5 at 21° from the normal to the bc plane, with a harmonic mean of 13.2."]}, "run_times": {"this_property": ["r²SCAN single point with band energies, 13 runs (12 atoms, 240 k-points): from 20 s (bands at 320 k-points) to 59 s (bands at 681 k-points) on 16 vCPUs, summing to 8.5 min.", "BoltzTraP2, band interpolation and Boltzmann transport, 3 runs (12 atoms, 6 bands): from 9 s (190 irreducible k-points) to 16 s (1,458 irreducible k-points) on 4 vCPUs (AMD EPYC), summing to 35 s.", "BoltzTraP2, band interpolation and Boltzmann transport (12 atoms, 6 bands, 4,082 irreducible k-points): 34 s on 32 vCPUs (AMD EPYC).", "Together these used 2.6 vCPU-hours."]}}